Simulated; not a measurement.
{"formula": "Ag3MnF8", "space_group": "C222", "property": "band gap", "method": {"name": "HSE06, without phonons or spin–orbit coupling", "program": "The DFT code, with its own PAW data", "known_error": "In our tests on 44 magnetic insulators of 3d metals, HSE06 missed the measured gap, mostly an edge of absorption, by 0.7 eV on average, and was usually too wide."}, "notes": ["HSE06 can hold up moments and open a false gap in a compound that is really a metal, as many with one d electron or a mixed valence are.", "The remaining notes are on the crystal's structure and ground state.", "r²SCAN+U can choose the wrong magnetic order, or give one to a crystal that really has none."], "caution": "The crystal's structure or ground state is in some doubt; see the notes after the results.", "values": {"band_gap_eV": 0.12, "gap_type": null, "least_direct_gap_eV": null, "sizes_of_the_largest_moments_within_atomic_spheres_μB": {"Mn": 2.69, "Ag": 0.31, "F": 0.14}}, "structure": {"cell": {"a": 5.555, "b": 10.588, "c": 6.802}, "sites": [["Ag", "2a", 0, 0, 0], ["Ag", "4k", 0.25, 0.25, 0.7555], ["Mn", "2d", 0, 0, 0.5], ["F", "4g", 0, 0.2033, 0], ["F", "4h", 0, 0.174, 0.5], ["F", "8l", 0.2271, 0.0059, 0.6901]], "relaxed_in": "r²SCAN+U (U = 1.7 eV on Mn)", "starting_structure": "a calculated one from the Alexandria database"}, "ground_state": {"method": "r²SCAN+U", "program": "dft", "energy_above_hull_meV_per_atom": 75, "band_gap_eV": 0.0, "magnetic_order": "ferrimagnetic"}, "notes_on_the_results": {"notes": ["By itself the majority spin has a gap of 0.12 eV, and the minority spin one of 3.28.", "The band edges were sought over the whole zone, but the least direct gap wasn't.", "HSE06's state is the lowest that the DFT code found in a search among other orbitals, spin states and valences, in the ground state's cell and magnetic order.", "It lies 0.9 meV per atom below the state that HSE06 reaches without a search, which has no gap.", "So the result hangs on a very small difference in energy.", "Its electrons have less symmetry than the structure, which wasn't relaxed in that state.", "A distortion would probably widen the gap.", "The search can miss a lower state, and doesn't try orders of the charges or orbitals that need a larger cell.", "The gap is from a k-mesh of 90 points, and changes by under 1% on one of 224.", "The remaining notes are on the crystal's structure and ground state.", "The crystal lies 75 meV per atom above another structure of this formula, one built by analogy with a form of Cd₃MnF₈, in space group R-3.", "The crystal comes out as a metal with its U, which suits insulators: a U favours moments, and an order of charges or orbitals that would open a gap can be missed."]}, "run_times": {"this_property": ["HSE06 single point (12 atoms, 90 k-points, spin-polarised): 58 s on 16 vCPUs (Intel Xeon).", "HSE06 search for a lower state of the electrons (12 atoms, 90 k-points, spin-polarised): 19 min on 16 vCPUs (Intel Xeon).", "HSE06 single point with a search for the band edges (12 atoms, 90 k-points, spin-polarised): 86 s on 16 vCPUs (Intel Xeon).", "HSE06 single point with a search for the band edges, on a denser k-mesh (12 atoms, 224 k-points, spin-polarised): 4.2 min on 16 vCPUs (Intel Xeon).", "Together these used 6.7 vCPU-hours."]}}